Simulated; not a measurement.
{"material": "amorphous SiO₂/largely crystalline HfO₂ with an oxide layer of Pm, at 10.9×10¹⁴ cations/cm²", "family": "thinner and thicker dipole layers between amorphous silica and largely crystalline hafnia", "design": {"dopant": "Pm", "codopant": null, "share": 50, "cations": 12}, "added_cations_1e14_per_cm2": {"Pm": 10.88}, "method": "Learned potentials made this structure. NEP89 quenched the two films, and PET-MAD relaxed them, and then, with every mass set to 25 u, melted the middle of the stack at 5000 K, held it at 3200 K for 4.5 ps, cooled it to 1400 K in 9 ps and then to 100 K, and relaxed it. r²SCAN in our DFT code at 500 eV (PAW, Γ point, dipole correction) then relaxed it for up to 12 steps, towards 0.12 eV/Å. Atoms tagged 0 stayed where the potentials put them, and those tagged 2 moved as one body. The undoped stacks' and crystalline oxides' values were calculated beforehand in our DFT code, with the same PAW files. A threshold shift is the vacuum step of a blank, which is the same stack with a layer of HfO₂, less this stack's. The learned potential is poor for open 4f shells, so it melted La in place of Pm, and only the DFT relaxation tells the two apart. There Pm is trivalent, with its 4f electrons held in the core, so their levels are left out of the gap. The blank's layer has as many cations as this one. What HSE06 adds to the blank is taken from a blank with eight. No cell was tested for whether bonds still join the silica to the hafnia.", "check_against_measurements": "At this dose the method failed its check. With La, Al and Y, mean shifts from the blank were 0.37 V off, where predicting no shift gives 0.29, though the three came out in the measured order. From the stack with no layer, which wasn't the check's zero, they were 0.20 V off. The measured values were interpolated or scaled from other doses, and the other elements and quantities are unchecked at this one. No measured shift was compared for Pm.", "limits": "There is no silicon channel, gate metal or fixed charge, and the layer was put at the interface by hand. The potentials have no explicit long-range electrostatics. PET-MAD's energies favour large dipoles more than r²SCAN's do, so it probably exaggerates differences between layers. The slab's free faces can set its gap. The melt's height is fixed by an assumed volume for each oxide, which the added thickness mostly repeats.", "note": "This is one small glass. Its step scatters from glass to glass by 0.6 to 1.2 V, depending on the layer, so only the mean of many is a prediction. A state's shares are as our DFT code divides it among the atoms, and another division would give other shares.", "caution": "Some of these results are doubtful; see the notes after them.", "zero_of_the_shifts": "The blank only adds HfO₂ to HfO₂, which should shift nothing, yet its vacuum step lies 0.41 ± 0.05 V from that of the stack with no layer, for an unknown cause. So the zero of these shifts is unsure by about that much, and those from the blank were mostly more negative than the measured ones.", "threshold_shift_of_all_cells_V": {"mean": -0.833, "standard_error": 0.078, "cells": 128, "mean_from_the_stack_with_no_layer": -0.423}, "r2SCAN": {"vacuum_step_hafnia_less_silica_eV": -1.718, "slab_gap_eV": 3.87, "highest_filled_state_shares": {"O": 0.95, "Si": 0.03, "Hf": 0.0, "Pm": 0.02}, "lowest_empty_state_shares": {"O": 0.56, "Si": 0.03, "Hf": 0.11, "Pm": 0.3}, "threshold_shift_V": -0.153, "largest_force_left_eV_per_angstrom": 0.313, "dopants": {"Pm": {"effective_coordination_number": 5.57, "oxygen_bond_angstrom": 2.359, "share_of_its_oxygens_on_Si": 0.48, "share_of_its_oxygens_on_Hf": 0.55}}, "Si_O_Si_bridges": 38, "oxygens_on_one_Si": 20, "O_O_bonds": 0}, "structure_from_the_learned_potentials": {"cell_angstrom": [10.5, 10.5, 31.0], "elements": "O Si Si O Si Si O O O O O O O O Si Si O Si O O Si O Si O O O O O O O O O Si Si Si Si O Si O O O O O O O O O Si Si Si O O Si O Si Si Si O O Si O Si O O O O O O O O Si O O O O Hf O Hf Hf O O Hf O O Hf O O O O O O O O O Hf O O O O Hf Hf O Hf Hf Hf O O Hf O Hf O O Hf Hf Hf O Hf O Hf Hf O Hf O O O O O O O O O O O O Hf O O Hf O O Hf Hf O O Pm O O O O O O Pm O O O O Pm Pm O Pm O Pm Pm Pm Pm O Pm Pm Pm O O O O O", "tags": "001111010100100111101010100001111000001110011111100001000101111000001001212112212111211222221112121212211222212222211212111111122121111222211212111111111111111111111111111111", "positions_angstrom": [[3.792, 8.636, 7.859], [7.759, 6.128, 6.126], [10.014, 1.377, 9.768], [7.48, 8.483, 11.636], [0.072, 8.704, 9.181], [1.17, 6.599, 11.362], [2.529, 9.743, 5.93], [4.088, 5.128, 10.065], [0.84, 8.974, 7.733], [9.545, 7.494, 8.978], [9.82, 1.981, 8.261], [0.315, 0.647, 6.241], [0.954, 8.068, 10.508], [5.934, 2.507, 5.835], [5.158, 8.145, 8.6], [7.379, 8.863, 16.106], [7.364, 3.589, 12.498], [3.115, 1.409, 9.257], [2.402, 7.0, 12.308], [5.305, 6.587, 8.218], [2.702, 0.382, 18.2], [7.894, 6.068, 7.737], [2.72, 4.257, 10.45], [7.062, 10.428, 5.789], [6.278, 2.401, 10.464], [6.581, 5.103, 5.677], [7.075, 1.338, 7.987], [5.059, 8.904, 5.552], [7.426, 7.683, 5.717], [5.19, 8.233, 10.211], [3.682, 8.555, 14.346], [6.385, 10.456, 10.151], [9.903, 5.586, 13.861], [0.003, 4.905, 6.264], [1.467, 10.311, 7.014], [2.9, 5.617, 6.059], [6.392, 8.9, 7.857], [5.436, 4.038, 6.143], [5.19, 9.479, 12.476], [2.771, 3.818, 11.987], [8.76, 1.91, 10.664], [0.161, 3.307, 6.111], [8.515, 2.015, 5.938], [8.686, 5.261, 10.098], [2.72, 9.735, 19.434], [0.756, 1.874, 10.63], [2.797, 3.016, 9.426], [7.465, 2.209, 11.613], [6.079, 1.296, 9.268], [7.073, 1.446, 6.369], [10.377, 5.223, 7.863], [4.625, 1.343, 8.567], [3.629, 8.592, 6.223], [10.412, 6.209, 12.366], [6.535, 8.962, 6.218], [9.963, 1.967, 6.641], [4.356, 5.309, 8.482], [1.394, 0.139, 17.274], [9.2, 5.596, 5.543], [6.135, 9.227, 11.14], [3.137, 0.491, 10.589], [5.168, 8.358, 13.74], [10.021, 10.166, 9.713], [1.372, 5.433, 5.591], [4.016, 4.548, 5.472], [2.956, 5.472, 7.684], [5.168, 4.098, 7.758], [2.117, 0.875, 8.088], [0.627, 0.007, 13.064], [3.246, 7.139, 5.651], [9.157, 5.873, 8.716], [7.565, 0.974, 12.673], [4.292, 7.476, 25.528], [1.474, 5.349, 10.355], [0.794, 10.29, 25.484], [5.938, 1.445, 17.062], [7.893, 4.663, 16.498], [0.794, 3.67, 23.994], [4.294, 8.922, 24.006], [4.363, 6.503, 21.545], [6.046, 5.085, 23.512], [6.061, 5.336, 21.39], [9.636, 6.698, 19.646], [5.709, 4.744, 14.822], [4.293, 3.669, 23.996], [2.545, 1.875, 18.913], [2.524, 7.013, 19.932], [6.046, 10.335, 23.522], [0.793, 5.035, 25.469], [7.791, 10.289, 25.483], [7.796, 5.036, 25.469], [2.544, 5.084, 23.513], [7.739, 6.466, 21.48], [9.836, 3.941, 13.955], [2.529, 5.532, 21.432], [7.791, 2.232, 25.524], [4.359, 1.225, 20.937], [7.791, 7.476, 25.527], [0.236, 6.204, 15.097], [6.042, 6.331, 25.099], [6.005, 10.418, 21.429], [4.291, 2.23, 25.527], [0.794, 8.923, 24.009], [4.224, 2.968, 19.934], [7.451, 3.901, 14.694], [2.544, 2.555, 23.711], [9.544, 7.809, 23.717], [7.793, 8.922, 24.008], [9.542, 10.335, 23.527], [7.9, 2.886, 19.928], [6.042, 7.808, 23.716], [2.543, 10.336, 23.524], [9.542, 6.33, 25.099], [9.542, 1.088, 25.108], [2.543, 6.331, 25.099], [9.747, 1.748, 19.453], [9.504, 5.452, 21.41], [0.793, 2.232, 25.523], [0.719, 7.92, 19.867], [6.043, 1.084, 25.106], [7.444, 1.958, 18.208], [0.814, 3.05, 19.842], [2.425, 3.216, 14.524], [1.278, 1.471, 21.171], [0.764, 4.025, 21.725], [4.302, 7.63, 17.835], [0.823, 7.531, 17.853], [9.542, 2.556, 23.713], [4.297, 10.288, 25.48], [4.231, 9.214, 21.847], [4.294, 5.035, 25.469], [7.856, 3.918, 21.852], [3.373, 5.613, 16.116], [0.997, 9.241, 21.648], [2.609, 0.033, 21.41], [9.544, 5.084, 23.511], [6.041, 2.556, 23.712], [7.792, 3.671, 23.994], [2.544, 7.81, 23.716], [4.794, 3.066, 17.838], [4.362, 7.856, 19.85], [2.543, 1.086, 25.106], [7.694, 9.265, 21.82], [0.793, 7.476, 25.528], [2.499, 9.476, 12.139], [9.462, 4.207, 19.79], [8.292, 5.928, 13.815], [6.092, 3.871, 19.905], [8.824, 9.368, 15.505], [6.719, 2.164, 15.433], [5.89, 6.485, 19.551], [9.514, 0.372, 17.541], [5.389, 6.908, 13.076], [9.733, 9.43, 19.349], [0.674, 3.741, 17.839], [4.065, 0.448, 17.321], [7.716, 8.025, 19.61], [7.276, 5.956, 11.717], [7.459, 7.528, 17.036], [9.864, 5.642, 17.328], [2.63, 4.239, 19.82], [0.955, 2.463, 12.857], [9.616, 0.297, 21.308], [2.612, 3.39, 16.694], [8.927, 9.78, 13.15], [4.282, 3.94, 21.805], [2.56, 7.846, 16.451], [3.635, 5.242, 13.744], [5.682, 5.688, 17.119], [0.73, 6.575, 21.576], [7.396, 1.313, 21.017], [6.364, 8.73, 14.809], [6.983, 10.121, 17.076], [5.791, 9.349, 19.773]]}, "structure_after_r2SCAN": {"cell_angstrom": [10.5, 10.5, 31.0], "elements": "O Si Si O Si Si O O O O O O O O Si Si O Si O O Si O Si O O O O O O O O O Si Si Si Si O Si O O O O O O O O O Si Si Si O O Si O Si Si Si O O Si O Si O O O O O O O O Si O O O O Hf O Hf Hf O O Hf O O Hf O O O O O O O O O Hf O O O O Hf Hf O Hf Hf Hf O O Hf O Hf O O Hf Hf Hf O Hf O Hf Hf O Hf O O O O O O O O O O O O Hf O O Hf O O Hf Hf O O Pm O O O O O O Pm O O O O Pm Pm O Pm O Pm Pm Pm Pm O Pm Pm Pm O O O O O", "tags": "001111010100100111101010100001111000001110011111100001000101111000001001212112212111211222221112121212211222212222211212111111122121111222211212111111111111111111111111111111", "positions_angstrom": [[3.792, 8.636, 7.859], [7.759, 6.128, 6.126], [10.012, 1.393, 9.749], [7.631, 8.44, 11.474], [0.07, 8.708, 9.159], [1.158, 6.568, 11.212], [2.529, 9.743, 5.93], [4.008, 5.142, 10.034], [0.84, 8.974, 7.733], [9.555, 7.486, 9.003], [9.82, 1.981, 8.261], [0.315, 0.647, 6.241], [1.028, 8.078, 10.427], [5.934, 2.507, 5.835], [5.158, 8.145, 8.6], [7.452, 8.798, 15.566], [7.483, 3.646, 12.439], [3.115, 1.445, 9.234], [2.425, 6.821, 12.148], [5.305, 6.587, 8.218], [2.303, 0.746, 17.394], [7.894, 6.068, 7.737], [2.609, 4.276, 10.258], [7.062, 10.428, 5.789], [6.239, 2.372, 10.508], [6.581, 5.103, 5.677], [7.075, 1.338, 7.987], [5.059, 8.904, 5.552], [7.426, 7.683, 5.717], [5.15, 8.316, 10.189], [3.676, 8.402, 13.889], [6.516, 10.444, 10.091], [10.338, 5.36, 13.659], [0.003, 4.905, 6.264], [1.467, 10.311, 7.014], [2.9, 5.617, 6.059], [6.392, 8.9, 7.857], [5.436, 4.038, 6.143], [5.378, 9.484, 12.395], [2.728, 3.821, 11.768], [8.698, 1.883, 10.535], [0.161, 3.307, 6.111], [8.515, 2.015, 5.938], [8.669, 5.249, 10.084], [2.269, 10.12, 18.638], [0.725, 1.901, 10.607], [2.729, 3.043, 9.244], [7.51, 2.242, 11.582], [6.087, 1.298, 9.272], [7.073, 1.446, 6.369], [10.377, 5.223, 7.863], [4.625, 1.343, 8.567], [3.629, 8.592, 6.223], [10.346, 6.286, 12.201], [6.535, 8.962, 6.218], [9.963, 1.967, 6.641], [4.356, 5.309, 8.482], [0.961, 0.767, 16.505], [9.2, 5.596, 5.543], [6.26, 9.2, 11.041], [3.138, 0.644, 10.64], [5.203, 8.18, 13.415], [10.006, 10.148, 9.754], [1.372, 5.433, 5.591], [4.016, 4.548, 5.472], [2.956, 5.472, 7.684], [5.168, 4.098, 7.758], [2.117, 0.875, 8.088], [0.963, -0.208, 12.816], [3.246, 7.139, 5.651], [9.157, 5.873, 8.716], [7.701, 1.024, 12.637], [4.122, 7.977, 24.658], [1.366, 5.353, 10.162], [0.624, 10.791, 24.613], [5.637, 1.338, 16.543], [7.738, 4.511, 16.542], [0.624, 4.172, 23.123], [4.124, 9.423, 23.136], [4.204, 6.959, 20.715], [5.876, 5.586, 22.641], [5.93, 5.813, 20.549], [9.45, 7.188, 18.878], [5.862, 4.96, 14.515], [4.123, 4.171, 23.125], [2.332, 2.231, 18.166], [2.379, 7.48, 19.124], [5.876, 10.836, 22.651], [0.623, 5.537, 24.598], [7.621, 10.791, 24.612], [7.626, 5.538, 24.598], [2.374, 5.585, 22.642], [7.593, 6.982, 20.728], [10.641, 3.794, 13.485], [2.367, 5.995, 20.566], [7.621, 2.733, 24.654], [4.156, 1.669, 20.16], [7.621, 7.978, 24.656], [0.686, 6.098, 14.815], [5.872, 6.833, 24.228], [5.857, 10.954, 20.569], [4.121, 2.731, 24.656], [0.624, 9.425, 23.138], [4.065, 3.373, 19.146], [7.385, 3.88, 14.639], [2.374, 3.057, 22.841], [9.374, 8.31, 22.846], [7.623, 9.424, 23.137], [9.372, 10.837, 22.656], [7.688, 3.369, 18.988], [5.872, 8.31, 22.845], [2.373, 10.838, 22.654], [9.372, 6.832, 24.228], [9.372, 1.59, 24.237], [2.373, 6.833, 24.228], [9.506, 2.23, 18.622], [9.343, 5.943, 20.572], [0.623, 2.733, 24.653], [0.576, 8.411, 19.056], [5.873, 1.586, 24.235], [7.088, 1.869, 17.732], [0.611, 3.488, 19.031], [3.045, 3.088, 14.178], [1.0, 1.91, 20.396], [0.614, 4.514, 20.882], [4.168, 7.873, 17.1], [0.651, 7.919, 17.093], [9.372, 3.058, 22.842], [4.127, 10.789, 24.61], [4.051, 9.697, 20.975], [4.124, 5.537, 24.598], [7.648, 4.426, 20.944], [3.507, 5.683, 15.565], [0.759, 9.725, 20.873], [2.371, 0.5, 20.572], [9.374, 5.585, 22.64], [5.871, 3.058, 22.842], [7.622, 4.172, 23.124], [2.374, 8.311, 22.846], [4.632, 3.097, 17.158], [4.23, 8.317, 19.061], [2.373, 1.588, 24.236], [7.533, 9.78, 20.947], [0.623, 7.977, 24.657], [2.69, 9.279, 11.865], [9.3, 4.688, 18.963], [8.727, 5.53, 14.032], [5.885, 4.434, 18.942], [8.734, 9.289, 14.702], [6.567, 2.121, 15.041], [5.824, 7.028, 18.826], [9.178, 0.758, 16.865], [5.499, 6.819, 12.595], [9.508, 9.897, 18.596], [0.527, 4.182, 17.11], [3.696, 0.554, 16.582], [7.58, 8.511, 18.936], [7.724, 6.008, 11.908], [7.704, 7.55, 16.602], [9.655, 6.014, 16.797], [2.502, 4.65, 18.974], [1.528, 2.161, 12.73], [9.402, 0.78, 20.456], [2.529, 3.714, 16.165], [9.193, 9.911, 12.555], [4.173, 4.402, 20.973], [2.407, 7.671, 15.728], [3.857, 5.119, 13.3], [5.631, 5.994, 16.663], [0.586, 7.047, 20.747], [7.247, 1.892, 20.307], [6.208, 8.234, 14.676], [7.021, 10.093, 16.46], [5.619, 9.882, 18.9]]}, "notes_on_the_results": {"known_limit": "Where our DFT code holds a lanthanide's 4f shell in the core, it uses pslibrary's PAW files with an added f projector. That projector was set by agreement with VASP, so a repeat in VASP isn't wholly independent. "}, "run_times": ["melt and quench of 2 cells with the learned potential PET-MAD, 64 runs (174 atoms): 4,081 to 6,000 s each on 4 vCPUs (AMD EPYC).", "r²SCAN relaxation in our DFT code, 128 runs (174 atoms): 169 to 997 s each on 16 vCPUs (AMD EPYC, Intel Xeon).", "HSE06 single point in our DFT code, 4 runs (174 atoms): 548 to 1,548 s each on 16 vCPUs (AMD EPYC, Intel Xeon)."]}